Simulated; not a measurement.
{"film": "amorphous In–Ga–Zn oxide (In:Ga:Zn = 3:1:2)", "defect": "one added H", "method": "Plane-wave PAW DFT in VASP 6.6.1, with the potentials In_d, Ga_d_GW, Zn, O and H, at 450 eV, in a periodic amorphous cell of about 72 metal atoms, made self-consistent at the one k-point (¼, ¼, ¼). Each run begins with a rough one in PBEsol, which in a charged cell gives a BRMIX warning, as it starts from neutral atoms. Every run is a single point at a structure that r²SCAN relaxed in our DFT code, in a cell that a learned potential had quenched. A defect's structure is a minimum from a search about one site. It needn't be the lowest there, nor its charge the stable one. The cell has one defect for about 100 O, and a uniform background cancels any charge. Its O are matched to the perfect film's by the least movement, which also names any vacant site, and a distance from the defect is from the nearest of that site and its H. r²SCAN and LAK are meta-GGAs, and HSE06 is a screened hybrid. A quadrupole coupling, as NMR sees it, is C_Q = eQV_zz/h, where V_zz is the largest principal value in size of the electric field gradient at the nucleus, with the atoms at rest and no spin. η is that tensor's asymmetry, from 0 to 1, and near 1 the sign of C_Q means little. Q is 2.85783 for ²H, −25.58 for ¹⁷O, 772 for ¹¹⁵In, 107 for ⁷¹Ga and 122 for ⁶⁷Zn, in mb (Pyykkö, Mol. Phys. 116, 1328, 2018), the last good to 8%. The cores are frozen, so their polarisation is left out. The atoms described are any H, any hydroxyl's O, the nearest metal to any H on metal and, where electrons are trapped, the nearby metal or pair of metals whose spheres gain most s electrons in r²SCAN. Beside an H, those must also match the metals that hold the electrons in our DFT code. If that leaves no O or no metal, the most changed one is added, which is that within 4 Å whose 1s level the defect moves most, up or down. In, Ga and Zn count as bonded to O within 2.65, 2.35 and 2.5 Å, and to H within 2.45, 2.2 and 2.25, and H to O within 1.3.", "film's_making": "The film is modelled by 7 cubic, periodic and stoichiometric cells of 168 atoms, with no surface and no hydrogen of their own. A learned potential cooled each from a melt, at 10 K/ps from 1,900 to 700 K, at no pressure. 1 more of this film's cells was dropped for beginning to crystallise. r²SCAN relaxed the cells to zero pressure, though a cube keeps a shear stress of about 1 GPa, and aged them: it put a vacancy (neutral, and +2) or a proton at each O, or a hydride beside each metal atom, relaxed, undid that and relaxed again, and kept any form that was over 0.04 eV lower with no O–O or metal–metal bond. A wider search can still find lower ones. A sputtered or ALD film isn't made so, and its structure may differ.", "known_errors": "Against PySCF's r²SCAN with all electrons in 11 small molecules, the gradients at In, Ga and Zn were on average 10 to 12% too small with the usual potentials, and 2 to 4% with semicore ones, which free the next s and p shells. With either they were about 4% too small at O, and 3% too large at H. In four cells of amorphous InGaZnO₄, semicore potentials raised In's by 10%, Ga's by 9% and Zn's by 4%. No value here is corrected for that. In five defects' cells with the usual potentials, a cutoff of 600 eV or four k-points moved an element's in r²SCAN by under 1% on average. No larger cell was tried, and no second code has repeated a film.", "lab_check": "Against seven measured couplings of Zn, Ga and O in crystalline oxides and hydroxides, r²SCAN's median miss was 20%, which misses our bar of 15%, LAK's 20% and HSE06's 18%. r²SCAN's were 20 to 26% too small at three Ga, 43% at the one Zn, and up to 17% too large at three O. With semicore potentials, which we tried afterwards, its median miss was 18%. We found none at In or H, or in a film.", "series": "Quadrupole couplings: added H atoms in amorphous In–Ga–Zn oxide (In:Ga:Zn = 3:1:2)", "cell": {"name": "cell 6, site 90", "atoms_with_no_defect": "In36 Ga12 Zn24 O96", "side_Å": 12.86, "film's_density_g/cm³": 6.19}, "charge": "−1", "hydrogen_is": "H on metal", "atoms_within_4_Å_of_the_defect_or_described_below,_by_their_numbers_in_this_cell,_xyz_in_Å": "H 168: 0.00 0.00 0.00; In 26: -1.65 -0.02 -0.75; Zn 57: 1.16 0.33 -1.57; O 103: 0.92 -1.93 1.57; O 137: -2.02 1.66 0.52; O 147: 2.67 0.19 -0.09; O 131: 0.68 1.32 2.24; O 127: -0.67 0.42 -2.58; Ga 47: 2.18 -1.60 0.27; O 150: 1.48 -1.86 -1.37; In 35: 0.16 2.65 0.74; O 119: 0.74 2.42 -1.33; Zn 64: 0.61 -0.54 2.80; O 90: -1.81 -2.06 -1.26; In 9: -0.13 -3.24 -1.55; In 29: 2.85 1.26 1.80; O 156: 1.89 -0.23 -3.41; Zn 55: -3.29 0.92 1.92; In 6: -0.73 2.50 -3.00; O 151: -3.59 0.23 -1.73; O 162: -3.07 -1.09 2.32", "about_this_form": ["This form came from a search for H on metal, which usually isn't the lowest at this charge: in r²SCAN a hydroxyl beside a metal–metal bond is often lower.", "The film doesn't go back once this defect is undone, so its changes include a lasting rearrangement."], "nuclei": [{"nucleus": "²H of atom 168", "is": "an H on metal", "neighbours_(and_how_many_O_each_metal_has)": "In at 1.82 Å (4 O), Zn at 1.98 Å (5 O); nearest O at 2.65 and 2.67 Å", "C_Q_MHz": {"r²SCAN": 0.04, "LAK": 0.042, "HSE06": 0.041}, "η": {"r²SCAN": 0.34, "LAK": 0.32, "HSE06": 0.38}}, {"nucleus": "¹⁷O of atom 131", "is": "the most changed O within 4 Å", "neighbours_(and_how_many_O_each_metal_has)": "Zn at 1.94 Å (4 O), In at 2.08 Å (6 O), In at 2.21 Å (6 O), In at 2.28 Å (6 O)", "from_the_defect_Å": 2.69, "in_the_perfect_film": "Zn at 1.98 Å (4 O), In at 2.12 Å (6 O), In at 2.19 Å (5 O), Zn at 2.43 Å (6 O)", "moved_from_there_Å": 1.96, "in_the_perfect_film_in_r²SCAN": {"C_Q_MHz": 3.82, "η": 0.48}, "C_Q_MHz": {"r²SCAN": -2.64, "LAK": -2.5, "HSE06": -2.76}, "η": {"r²SCAN": 0.93, "LAK": 0.85, "HSE06": 0.98}}, {"nucleus": "¹¹⁵In of atom 26", "is": "the nearest metal to an H on metal", "neighbours": "O at 2.11, 2.12, 2.14 and 2.19 Å; H at 1.82 Å; nearest metal Zn at 2.95 Å", "from_the_defect_Å": 1.82, "in_the_perfect_film": "O at 2.09, 2.10, 2.12, 2.19 and 2.26 Å; nearest metal Zn at 3.06 Å", "moved_from_there_Å": 0.15, "in_the_perfect_film_in_r²SCAN": {"C_Q_MHz": -233, "η": 0.54}, "C_Q_MHz": {"r²SCAN": 258, "LAK": 255, "HSE06": 272}, "η": {"r²SCAN": 0.64, "LAK": 0.65, "HSE06": 0.65}}], "other_atoms_within_4_Å": {"columns": "the atom (and its neighbours), its distance from the defect in Å, C_Q in MHz in the perfect film in r²SCAN, the same here in r²SCAN, LAK and HSE06, and η here in r²SCAN", "rows": ["Zn 57 (5 O and 1 H, was 6 O) 1.98 15.8 15.0 15.2 15.0 0.25", "O 103 (GaZn3) 2.65 -3.28 3.99 3.78 4.04 0.65", "O 137 (In2GaZn) 2.67 4.31 -3.23 -3.12 -3.35 0.87", "O 147 (InGaZn2) 2.67 3.14 2.01 1.88 2.14 0.67", "O 127 (In2Zn2) 2.70 2.72 2.41 2.27 2.56 0.66", "Ga 47 (4 O) 2.72 25.5 17.5 17.5 18.2 0.80", "O 150 (In2GaZn) 2.75 -2.02 -2.29 -2.15 -2.41 0.95", "In 35 (6 O) 2.76 -210 276 273 290 0.59", "O 119 (In3Zn) 2.86 -1.43 1.56 1.43 1.74 0.84", "Zn 64 (4 O) 2.92 15.2 -21.4 -21.6 -22.3 0.91", "O 90 (In3) 3.02 5.32 5.01 4.63 5.22 0.70", "In 9 (5 O) 3.59 127 136 134 141 0.65", "In 29 (6 O) 3.59 359 157 156 164 0.09", "O 156 (In2Zn2) 3.90 -3.92 -3.82 -3.56 -4.04 0.67", "Zn 55 (4 O) 3.92 19.4 -20.1 -20.3 -20.9 0.72", "In 6 (6 O) 3.97 185 177 176 186 0.86", "O 151 (In3Zn) 3.99 -1.71 -1.67 -1.48 -1.81 0.88", "O 162 (InGaZn) 4.00 3.97 4.08 3.75 4.28 0.49"]}, "run_times": ["r²SCAN ground state, with core levels and field gradients, in VASP, 2 runs (168 to 169 atoms): 655 to 914 s each on 16 vCPUs (AMD EPYC, Intel Xeon).", "LAK ground state, with core levels and field gradients, in VASP (169 atoms): 1,122 s on 16 vCPUs (AMD EPYC).", "HSE06 ground state, with core levels and field gradients, in VASP (169 atoms): 4,045 s on 16 vCPUs (AMD EPYC)."]}